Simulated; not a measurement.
{"property": "binding energies and charge levels of a defect pair", "host": "crystalline InGaZnO₄, with Ga and Zn ordered in rows", "formula": "InGaZnO4", "space_group": "P2/m", "defect": "F on a site of O next to Sn on a site of In", "symbol": "F_O–Sn_In", "method": "The defects' values and the gaps are calculated by DFT, and not measured. The main ones are the hybrid HSE06's, with PBE0's and r²SCAN's beside them where those were obtained. The program is the DFT code, a plane-wave PAW code, at 420 eV, with one mean-value k-point in each supercell. In every functional the cell is held at r²SCAN's lattice, and the host's sites and the distances between them are r²SCAN's. At each charge r²SCAN relaxed many starts in the small cell (sites, bonds made or broken, spins and random moves), and the best of those in the main cell. HSE06 then relaxed the best few at the charges that might be stable, with further starts where a carrier might settle on one atom. PBE0, whose gap is wider, relaxed HSE06's lowest states again. Charged cells have Kumagai and Oba's correction (Phys. Rev. B 89, 195205), by our own code, with the static permittivity. Band edges are the perfect crystal's in the same functional, a hybrid's from a coarse mesh plus r²SCAN's change to a fine one, and they aren't shifted to the measured gap. As a check of the size, r²SCAN's lowest structures were relaxed again in the large cell. There is no spin–orbit coupling, dispersion term or vibrational energy. Each run's spin is collinear and fixed. Open shells with no net spin were tried only on dangling bonds in a covalent crystal, or where some moments had turned over by themselves. Holes on separate anions were mostly tried only with parallel spins, so their net spin is undecided.", "known_error": "Against 60 measured levels of pairs, most of them in Si and none a deep one in an oxide, this method's HSE06 missed by 0.09 eV on average and by at most 0.42, so close levels or spins may be in the wrong order, and 14 of the 60 came out metastable or at or beyond a band's edge. Against 18 measured binding energies HSE06 missed by 0.21 eV on average and by at most 0.74, nearly always binding too strongly. Other functionals' values weren't checked against measurements. Levels in wide-gap oxides and nitrides are probably less sure, since they move with the share of exact exchange. The large cell moved about 95% of r²SCAN's levels and bindings by 0.09 eV or less, though it tends to move a layered host's further. Searching 61 defects again, with three times the random moves, found a lower state in HSE06 for 5 of them, by 0.2 to 0.5 eV, and at 7 of 183 stable charges.", "definitions": "The two parts are nearest neighbours of their kinds of site, and an interstitial lies beside its partner or on an atom beside it. A binding energy is the separate parts' energy less the pair's, so it's positive where they attract. At a fixed charge the parts share it in the cheapest way that their counted states allow, which may leave a hole (h⁺) or an electron (e⁻) to the crystal. At a given Fermi level each has its own stable charge, and electrons come and go at that level. A neutral defect is the lowest of its neutral state and its charged ones with their carriers given to the crystal, at the band's edge or self-trapped. Each charge has the lowest sites, shape and spin that were found for it, so a level may join states on unlike sites. Levels are thermodynamic. Stable charges, structures and unlabelled values are HSE06's. A level at or just beyond an edge is of a localised state, and may lie inside the real gap, above all where HSE06's is too narrow. Another functional's values are for the same charges, from its own valence band, and may lie outside its own gap. They're left out where no such state was obtained in it, or its lowest isn't counted. A state isn't counted if a carrier has over 30% of its weight spread on the far half of the atoms, so shallow, hydrogen-like levels are missing, and such a donor or acceptor shows as charged across the gap. Nor is one in which the host breaks down at an extreme charge, by joining its anions with more holes than the parts bring or by further atoms leaving their sites, though most that have a milder charge's shape do count, as do most pairs with v_O at +2. Such states weren't searched in full. A state's energy is its cell's less the perfect cell's, with its electrons exchanged at the valence band's top and no reservoir for its atoms. Its nearest atoms are in Å from its middle. An atom's moment is the spin in its share of the cell, which can be a neighbour's dangling bond's. A small v is a vacancy.", "notes_with_values_in_HSE06_unless_they_name_another_method": [], "band_gap_eV": {"HSE06": 2.98, "PBE0": 3.68, "r2SCAN": 1.78}, "binding_energies": {"at_fixed_charge": [{"reaction": "F_O(+1) + Sn_In(+1) → F_O–Sn_In(+2)", "binding_eV": {"HSE06": -0.55, "PBE0": -0.55, "r2SCAN": -0.56, "r2SCAN_in_the_large_cell": -0.56}}], "by_fermi_level_in_HSE06": [{"fermi_level": "the valence band's top", "reaction": "F_O(+1) + Sn_In(+1) → F_O–Sn_In(+2)", "binding_eV": {"HSE06": -0.55}}, {"fermi_level": "mid-gap", "reaction": "F_O(+1) + Sn_In(+1) → F_O–Sn_In(+2)", "binding_eV": {"HSE06": -0.55}}, {"fermi_level": "the conduction band's bottom", "reaction": "F_O(+1) + Sn_In(+1) → F_O–Sn_In(+2)", "binding_eV": {"HSE06": -0.55}}], "between_neutral_defects_in_HSE06": {"binding_eV": {"HSE06": -0.55}, "with_their_carriers_in_the_crystal": ["F_O–Sn_In(+2)", "F_O(+1)", "Sn_In(+1)"]}, "further_apart_in_r2SCAN": {"charge": 2, "about": "Some pairings beyond nearest neighbours, on the nearest pair's kinds of site, each relaxed once at its spin, with no search. A negative energy means that it's bound more strongly.", "pairings": [{"sites_apart_Å": 3.98, "energy_above_the_nearest_pair_eV": {"r2SCAN": -0.25}}, {"sites_apart_Å": 3.99, "energy_above_the_nearest_pair_eV": {"r2SCAN": -0.24}}]}}, "stable_charges_in_HSE06": [2], "charge_transition_levels": [], "levels_at_or_just_beyond_an_edge_in_HSE06": [{"transition": "(+2/0)", "above_valence_band_eV": {"HSE06": 3.2, "r2SCAN": 2.23}, "below_conduction_band_in_HSE06_eV": -0.21}], "parts_alone": {"F_O": {"stable_charges_in_HSE06": [1], "charge_transition_levels": []}, "Sn_In": {"stable_charges_in_HSE06": [1], "charge_transition_levels": []}}, "states": [{"method": "HSE06", "charge": 2, "stable_for_fermi_levels_eV": [0.0, 2.98], "net_spin_μB": 0, "structure": "One F lies on a 4-fold site of O, with 1 Ga at 2.24 Å, 1 Sn at 2.25 Å, 2 In at 2.39 to 2.40 Å and 5 O at 2.72 to 2.84 Å. One Sn lies on a 6-fold site of In, with 5 O at 2.04 to 2.06 Å and 1 F at 2.25 Å. Those two atoms are 2.25 Å apart.", "energy_eV": {"HSE06": -672.511}, "of_which_Kumagai_Oba_correction_eV": 0.541, "nearest_atoms": ["F 0.82 0.47 0.61", "Sn -0.82 -0.47 -0.61", "O 0.86 -1.27 -1.47", "O -0.67 1.38 -1.47", "O -2.30 0.44 0.46", "O -2.35 -1.37 -1.64", "O -0.77 -2.22 0.47", "Ga 0.93 0.53 2.85", "In 2.66 -0.45 -0.60", "In 0.94 2.54 -0.61", "O 2.51 -0.42 2.72", "O 0.90 2.38 2.72", "O -0.66 -0.39 2.89", "O 2.55 1.47 -1.58"], "next_state_found": {"method": "HSE06", "higher_by_eV": {"HSE06": 0.03}, "net_spin_μB": 0, "structure": "One F lies on a 4-fold site of O, with 1 Sn at 2.20 Å, 1 Ga at 2.26 Å, 2 In at 2.38 to 2.46 Å and 5 O at 2.72 to 2.87 Å. One Sn lies on a 6-fold site of In, with 5 O at 2.04 to 2.09 Å and 1 F at 2.20 Å. Those two atoms are 2.20 Å apart."}}, {"method": "HSE06", "charge": 0, "stable_for_fermi_levels_eV": null, "net_spin_μB": 0, "structure": "One F lies 0.74 Å from a 4-fold site of O, with 1 Zn at 2.06 Å, 2 In at 2.19 to 2.23 Å and 1 O at 2.66 Å. One Sn lies on a 6-fold site of In, with 5 O at 2.13 to 2.48 Å. Those two atoms are 2.84 Å apart.", "energy_eV": {"HSE06": -666.116}, "of_which_Kumagai_Oba_correction_eV": 0}], "search": {"charges_tried": [0, 1, 2], "r2SCAN_relaxations_in_the_small_cell": 151, "r2SCAN_relaxations_in_the_main_cell": 15, "HSE06_relaxations": 8}, "host_crystal": {"lattice": "relaxed in r²SCAN", "primitive_cell_Å": ["6.6339 0.0247 0.0277", "-1.6478 2.8541 0.0000", "1.6985 0.9806 8.6079"], "atoms_Å": ["Ga 1.6543 2.8578 0.0470", "In 1.6927 2.8800 5.5759", "Ga 0.0327 1.9216 2.4968", "O 1.6350 2.8467 2.2002", "O 0.0520 1.9327 0.3436", "O 6.6606 1.9428 4.4664", "O 5.0066 0.9878 6.7130", "Zn 1.6929 0.9774 8.5639", "In 5.0097 2.8923 5.5897", "Zn 3.3403 1.9285 2.5878", "O 5.0529 2.9173 2.3209", "O 3.2680 1.8868 0.2505", "O 3.3670 1.9440 4.5695", "O 1.6662 0.9620 6.5822"], "static_permittivity_in_r2SCAN_xx_yy_zz": [9.2, 9.1, 17.2], "supercells": {"small": {"atoms": 84, "nearest_image_Å": 9.9}, "main": {"atoms": 168, "nearest_image_Å": 13.2, "matrix": [[-2, -3, 1], [0, 3, -1], [-1, -3, -1]], "k_point": [0.147, 0.187, -0.292]}, "large": {"atoms": 336, "nearest_image_Å": 17.3}}}, "run_times": ["search of many r²SCAN relaxations, four at a time, in the small cell, 7 runs (84 atoms): 358 to 1,436 s each on 16 vCPUs (AMD EPYC).", "r²SCAN relaxation, in the main cell, 18 runs: 82 to 298 s each on 8 vCPUs (AMD EPYC).", "HSE06 band edges, in the primitive cell (14 atoms): 20 s on 32 vCPUs (AMD EPYC).", "r²SCAN band edges, in the primitive cell, 2 runs (14 atoms): 8 to 75 s each on 32 vCPUs (AMD EPYC).", "HSE06 relaxation, in the main cell, 9 runs: 7 to 20 s each on one H100.", "r²SCAN relaxation, in the large cell: 64 s on 32 vCPUs (AMD EPYC).", "r²SCAN relaxation, in the large cell: 7 s on one H100.", "PBE0 relaxation, in the main cell, 2 runs: 7 s each on one H100.", "PBE0 band edges, in the primitive cell (14 atoms): 19 s on 32 vCPUs (AMD EPYC)."]}